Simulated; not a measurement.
{"formula": "Sc6Ru5", "space_group": "Immm", "property": "optical response and colour of a metal", "method": {"name": "r²SCAN", "program": "dft", "known_error": "In our tests on 21 metals, its reflectance near 633 nm missed the measured one by 4 percentage points in the median, but by 19 to 28 in copper, TiN and AuAl₂, and in an earlier test by 38 in VN."}, "notes": ["The spectrum is that of independent particles, without local fields or spin–orbit coupling. The free electrons' damping isn't calculated, but taken as 0.1 eV. The transitions between bands are smeared by 0.1 eV, and their lifetimes, which would smooth peaks and dips, are left out.", "A reflectance is a flat surface's at normal incidence, and the colour is that of its mirror reflection in daylight. They and ε are means over polarisations. The film is free-standing and has that mean ε, and the sunlight is AM1.5G. The sphere is far smaller than the wavelength, and a value for a range is a mean over photon energy. The dip is the lowest clear local minimum from 390 to 750 nm, and its place is only rough.", "The lowest plasmon is taken as the first energy at which ε₁ rises through zero with an ε₂ under 2, or under 5 if that zero is sharp. The strongest peak of energy loss can lie far higher. Over 8 eV ε₁ often grazes zero, so the plasmon can be many eV wide, and another zero could have counted. Its energy hasn't been tested against measurement."], "values": {"unscreened_plasma_energy_of_free_electrons_eV": 4.2, "least_unscreened_plasma_energy_over_polarisations_eV": 3.63, "polarisation_of_plasmon_and_onset": "along b", "lowest_plasmon_eV": 10.89, "interband_onset_eV": null, "reflectance_percent": {"450 nm": 44, "550 nm": 44, "633 nm": 44, "650 nm": 46}, "permittivity_at_633_nm": {"ε1": 2.9, "ε2": 13}, "dip_in_reflectance": {"wavelength_nm": 610, "reflectance_percent": 43}, "interband_ε2": {"0.5 eV": 78, "0.75 eV": 36, "1 eV": 33, "1.25 eV": 25, "1.5 eV": 17, "2 eV": 13, "3 eV": 16, "5 eV": 12}, "colour_CIELAB": {"L*": 72, "a*": 0, "b*": 0, "C*": 0}, "sunlight_absorbed_by_an_opaque_piece_percent": 43, "daylight_through_a_10_nm_film_percent": 30, "width_of_hyperbolic_range_eV": 0.0, "absorption_of_a_small_sphere_in_water_um2_per_um3": {"400 to 700 nm": 14, "700 to 1350 nm": 6.7}, "mean_interband_ε2_from_800_to_2500_nm": 34}, "structure": {"cell": {"a": 4.531, "b": 6.384, "c": 13.453}, "sites": [["Sc", "4g", 0, 0.2464, 0], ["Sc", "8l", 0, 0.2516, 0.3326], ["Ru", "2b", 0, 0.5, 0.5], ["Ru", "4i", 0, 0, 0.1644], ["Ru", "4j", 0.5, 0, 0.3312]], "relaxed_in": "r²SCAN", "starting_structure": "a calculated one from the Alexandria database"}, "ground_state": {"method": "r²SCAN", "program": "dft", "energy_above_hull_meV_per_atom": 67, "magnetic_order": "none"}, "notes_on_the_results": {"notes": ["The free electrons' plasma energy is 4.20 eV (3.8 along a, 5.0 along b and 3.6 along c). The plasmon is given for light polarised along b, where the crystal conducts best. That polarisation's ε₁ first rises through zero at 1.43 eV, but with an ε₂ of 11 that is too damped to count as a plasmon. The lowest zero that is sharp, or has little loss, is the plasmon at 10.89 eV.", "Up to 8 eV, the mean ε₂ of the transitions between bands has a local peak of 19 at 3.8 eV. For light polarised along b, the ε₂ of the transitions between bands is already over 1 at 0.3 eV, the lowest energy that is looked at, so no onset is given. A clear window, in which it stays under 1 just above the plasmon, is looked for only where the plasmon lies under 5 eV.", "At 633 nm, depending on the polarisation, it reflects 42% along a, 46% along b and 44% along c, a contrast of 4 points.", "The absorption of a small sphere of it in water has no strong, clear peak between 0.5 and 5 eV, but rises to 42 μm² per μm³ by 5 eV. The sphere's plasmon needs ε₁ near −3.5 and a small ε₂.", "From 1.43 eV to 1.93 eV, ε₁ is negative for one polarisation and positive for another, and that is the widest of several such stretches. But to count as hyperbolic it has to be larger in size than ε₂ in both, and no such range is 0.05 eV wide. Within that stretch it comes nearest at 1.68 eV, where ε is −7.6 + 13i along a, 7.4 + 13i along b and −7.6 + 17i along c."]}, "run_times": {"this_property": ["r²SCAN single point with independent-particle optics (11 atoms, 320 k-points, 160-point k-mesh for the optics, 188 bands, k·p interpolation between the k-points): 3.4 min on 4 vCPUs (AMD EPYC)."]}}